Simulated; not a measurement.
{"formula": "UB4", "space_group": "P4/mbm", "property": "altermagnetism and spin splitting", "method": {"name": "r²SCAN", "program": "dft", "known_error": "Its classing of a given order agreed with a second analysis for all 137 antiferromagnets in our tests, so it is as sure as the calculated order and structure."}, "notes": ["In the calculated order, spins are opposed in half of the U–U pairs at 3.65 Å and in all at 3.79 Å. The real crystal's pattern can be another.", "The values leave out spin–orbit coupling.", "The remaining notes are on the crystal's structure and ground state.", "A partly filled 5f shell has several states in r²SCAN, and a calculation can end in one that is up to 0.1 eV per atom above the lowest, with another gap and another ranking of the magnetic orders. In our tests, r²SCAN's volumes for metals with moments on uranium ran from 4% too small to 7% too large.", "The moments on uranium are the spins alone, without the orbital moment, which opposes the spin and is usually as large or larger. The real moments on uranium, and their order, may be quite different, and in many such metals they vanish.", "DFT can miss strong correlation in the 5f bands of uranium, so the real states at the Fermi level may be quite different.", "r²SCAN can give a metal moments that are too large, or that the real one lacks, and can choose the wrong order."], "caution": "The crystal's structure or ground state is in some doubt; see the notes after the results.", "values": {"is_altermagnet": false, "largest_spin_moment_within_a_sphere_μB": 1.85, "best_other_order_less_best_altermagnet_meV_per_magnetic_atom": -111}, "structure": {"cell": {"a": 7.096, "c": 4.013}, "sites": [["U", "4g", 0.1887, 0.6887, 0], ["B", "4e", 0, 0, 0.2004], ["B", "4h", 0.4122, 0.9122, 0.5], ["B", "8j", 0.0377, 0.1774, 0.5]], "relaxed_in": "r²SCAN", "starting_structure": "a measured one from the Crystallography Open Database"}, "ground_state": {"method": "r²SCAN", "program": "dft", "energy_above_hull_meV_per_atom": 0, "magnetic_order": "antiferromagnetic"}, "notes_on_the_results": {"notes": ["It isn't an altermagnet, since an inversion takes one spin's atoms to the other's, which makes the two spins' bands the same at every k-point. Of the orders that were searched, the best altermagnet lies 111 meV per U higher. That compares the best order of each sort on the structure and k-points of the search's rougher runs, and so leaves out what each gains by relaxing.", "The remaining notes are on the crystal's structure and ground state.", "In its magnetic order, a distortion strains the crystal by up to 0.2% and shifts atoms by up to 0.01 Å, which is averaged out in the structure that is given.", "Spin–orbit coupling takes the ground state's density of states at the Fermi level from 0.11 to 0.22 per eV per atom."]}}